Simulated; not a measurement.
{"formula": "Rb3AuF8", "space_group": "P6_3mc", "property": "Bader charges", "method": {"name": "r²SCAN, with Bader's analysis of the density", "program": "our DFT code", "known_error": "In our tests on over 100 crystals, our DFT code's and VASP's mean charges of an element differed by 0.01 e in the median, and by about 0.3 e at most, in perchlorates, where our DFT code's match a calculation with all the electrons."}, "notes": ["Sites are numbered by element in the order of the structure's list, and are given only where an element's atoms differ by 0.05 e or more.", "A Bader charge is not an oxidation state: in a salt it's usually smaller, and in an alloy it also counts how the atoms share the space.", "Our own script averages the atoms' charges, and gives any maximum of the density on a bond between two like atoms of a non-metal or metalloid to those atoms.", "The values leave out spin–orbit coupling."], "caution": "The crystal's structure or ground state is in some doubt; see the notes after the results.", "structure": {"cell": {"a": 8.288, "c": 7.324}, "sites": [["Rb", "6c", 0.1558, 0.8442, 0], ["Au", "2b", "1/3", "2/3", 0.4725], ["F", "2a", 0, 0, 0.254], ["F", "2b", "1/3", "2/3", 0.9691], ["F", "6c", 0.2206, 0.7794, 0.6137], ["F", "6c", 0.4449, 0.5551, 0.3288]], "relaxed_in": "r²SCAN", "starting_structure": "a calculated one from the Alexandria database"}, "values": {"mean_charges_e": {"Rb": 0.91, "Au": 2.19, "F": -0.61}, "charges_of_unlike_sites_e": {"F1": -0.87, "F2": -0.83, "F3": -0.54, "F4": -0.53}, "mean_basin_volumes_Å3": {"Rb": 25.8, "Au": 11.5, "F": 16.1}}, "ground_state": {"method": "r²SCAN", "program": "our DFT code", "energy_above_hull_meV_per_atom": 30, "magnetic_order": "none"}, "notes_on_the_results": {"notes": ["The remaining notes are on the crystal's structure and ground state.", "In r²SCAN, a gap as narrow as this crystal's is often half the real one, or less."]}, "run_times": {"this_property": ["Our DFT code, r²SCAN single point with Bader charges (24 atoms, 5×5×5 k-mesh): 58 s on 4 vCPUs (Intel Xeon)."]}}